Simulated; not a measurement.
{"formula": "K2Ag2BaCl6", "space_group": "C2/m", "property": "band gap", "method": {"name": "HSE06, without phonons or spin–orbit coupling, but for the values that name the coupling", "program": "dft"}, "notes": ["Coordinates of k are in the reciprocal axes of the conventional cell."], "values": {"band_gap_eV": 4.44, "gap_type": "indirect", "valence_top_at": "zone-boundary point k = (0, 0, 0.5)", "conduction_bottom_at": "Γ", "least_direct_gap_eV": 4.56, "least_direct_gap_at": "Γ", "band_gap_with_spin_orbit_eV": 4.42}, "structure": {"cell": {"a": 13.703, "b": 7.574, "c": 7.274, "beta": 115.84}, "sites": [["K", "4i", 0.2395, 0, 0.6669], ["Ag", "4i", 0.4335, 0, 0.2892], ["Ba", "2a", 0, 0, 0], ["Cl", "4i", 0.237, 0, 0.0862], ["Cl", "8j", 0.0793, 0.2621, 0.3496]], "relaxed_in": "r²SCAN+rVV10", "starting_structure": "a calculated one from the Alexandria database"}, "ground_state": {"method": "r²SCAN+rVV10", "program": "dft", "energy_above_hull_meV_per_atom": 107, "band_gap_eV": 3.44, "magnetic_order": "none"}, "notes_on_the_results": {"notes": ["The gap with spin–orbit coupling is HSE06's, less the 0.02 eV that the coupling takes from the gap in r²SCAN on this structure."], "on_the_method": {"known_error": "In our tests on ten ionic halides to which it gave 4 to 6 eV, HSE06 was 1.1 to 2.6 eV narrower than the measured band gap."}}, "run_times": {"this_property": ["HSE06 single point with band energies (11 atoms, 16 k-points, bands at 3 k-points): 19 s on 16 vCPUs (Intel Xeon).", "r²SCAN single point, 2 runs (11 atoms): 9 s (30 k-points) and 19 s (120 k-points) on 4 vCPUs (Intel Xeon).", "r²SCAN single point with band energies (11 atoms, 30 k-points, bands at 81 k-points): 8 s on 16 vCPUs (Intel Xeon).", "r²SCAN single point with band energies (11 atoms, 30 k-points, bands at 20 k-points): 17 s on 4 vCPUs (Intel Xeon).", "r²SCAN+SOC single point with band energies (11 atoms, 30 k-points, with a search for the band edges over many further k-points): 40 s on 16 vCPUs (Intel Xeon).", "Together these used 21 vCPU-minutes.", "Of these, the runs added for a study of the band edges with spin–orbit coupling (methods run: r²SCAN, r²SCAN+SOC) used 16 vCPU-minutes.", "A calculation may also rest on runs that weren't added for it."]}}